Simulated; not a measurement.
{"formula": "RbTl2ClF2", "space_group": "P2_1/m", "property": "refractive index and optical absorption", "method": {"name": "r²SCAN+rVV10 by independent particles, moved to HSE06's gap, without excitons, local fields, phonons or spin–orbit coupling", "program": "dft", "known_error": "In our tests on 54 crystals with direct gaps over 1.2 eV, it missed the refractive index measured below the gap by 3% on average, while Abbe numbers were about a quarter too high, and absorption near the edge was often only half the measured."}, "notes": ["The onsets share the error of HSE06's gap. In our tests on 150 semiconductors to which it gave 1 to 4 eV, HSE06 missed the measured gap by 0.3 eV on average, and was up to about 1 eV too narrow in ionic ones.", "In our tests on five halides of Tl or Pb, HSE06's gap with the coupling was 0.4 to 1.0 eV narrower than the measured one.", "Coordinates of k are in the reciprocal axes of the conventional cell.", "The remaining notes are on the crystal's structure and ground state.", "Without spin–orbit coupling, the gap in r²SCAN+rVV10 of a halide of Tl or Pb is typically about 10% too narrow.", "With spin–orbit coupling a gap in r²SCAN+rVV10 is usually too narrow, so it needn't be nearer the real one than the gap without."], "caution": "Some of these results are doubtful; see the notes after them.", "values": {"refractive_index_at_long_wavelengths": 1.91, "electronic_permittivity": 3.65, "refractive_index_at_589_nm": 1.98, "refractive_index_at_589_nm_by_polarisation": {"at 4° from c": 1.91, "along b": 2.0, "nearly perpendicular to the bc plane": 2.04}, "birefringence_at_long_wavelengths": 0.102, "birefringence_at_589_nm": 0.126, "abbe_number": 17, "onset_of_direct_absorption_at_1_per_μm_eV": 4.17, "onset_above_band_gap_eV": 0.39, "onset_of_direct_absorption_at_10_per_μm_eV": 4.22, "direct_absorption_at_589_nm_per_μm": 0, "efficiency_of_an_ideal_solar_cell_0.5_μm_thick_by_direct_absorption_percent": 0.0}, "structure": {"cell": {"a": 7.13, "b": 6.148, "c": 7.419, "beta": 106.94}, "sites": [["Rb", "2e", 0.1946, 0.25, 0.4556], ["Tl", "2e", 0.0717, 0.25, 0.9486], ["Tl", "2e", 0.5965, 0.25, 0.1467], ["Cl", "2e", 0.6557, 0.25, 0.7329], ["F", "4f", 0.1365, 0.5076, 0.7341]], "relaxed_in": "r²SCAN+rVV10", "starting_structure": "a calculated one from the Alexandria database"}, "ground_state": {"method": "r²SCAN+rVV10", "program": "dft", "energy_above_hull_meV_per_atom": 42, "magnetic_order": "none"}, "notes_on_the_results": {"notes": ["Every transition is moved up by 0.42 eV, which makes the least direct gap 4.17 eV, as in HSE06. The band gap in HSE06 is 3.78 eV, and without phonons nothing is absorbed between the two.", "The transition across r²SCAN+rVV10's least direct gap, at a point near k = (0.32, 0, −0.39), is allowed: its Kane energy 2|p|²/m is 1.96 eV, as a mean over polarisations.", "The polarisations' onsets lie close together: their spread, from where one reaches 1 per μm to where all do, is 0.06 eV.", "Up to 11 eV, the mean ε₂, smoothed by 0.1 eV, has 5 peaks, of which the lowest in energy and the most prominent are 5.1 at 5.0 eV, 4.9 at 5.8 eV, 4.2 at 6.8 eV and 2.0 at 9.1 eV.", "Spin–orbit coupling, which is left out, narrows the least direct gap by 0.24 eV, and may move the onsets by as much."]}, "run_times": {"this_property": ["HSE06 single point with band energies (12 atoms, 3×3×3 k-mesh, bands at 10 k-points): 28 s on 16 vCPUs (Intel Xeon).", "r²SCAN+rVV10 single point with independent-particle optics (12 atoms, 60 k-points, 30-point k-mesh for the optics, 113 bands, k·p interpolation between the k-points): 48 s on 4 vCPUs (Intel Xeon).", "r²SCAN+rVV10 single point with independent-particle optics (12 atoms, 60 k-points, 1 k-point for the optics, 29 empty bands): 34 s on 4 vCPUs (Intel Xeon).", "Together these used 13 vCPU-minutes."]}}